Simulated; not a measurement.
{"formula": "Sr3SiO5", "space_group": "P4/ncc", "property": "lattice thermal conductivity", "of": {"temperature_K": 300}, "method": {"name": "the phonons' Boltzmann equation with three-phonon, four-phonon and isotope scattering, and wave-like tunnelling between branches, on forces from r²SCAN", "program": "The DFT code, phono3py 4.13 and FourPhonon 1.3, with our own scripts for the force constants", "known_error": "In our test of r²SCAN near 300 K on 44 crystals that are bonded in three dimensions, it lay typically 13% above single crystals' measured values and 50% above polycrystals', and one in ten was off by a factor of 2."}, "notes": ["The conductivity is a mean over directions, for the perfect lattice as it is at 0 K, whether or not that survives to this temperature.", "The force constants were fitted to the forces in 40 randomly displaced supercells, with Born charges found by perturbation theory with r²SCAN.", "The strongest bonds set the cubic forces' share, which says little of a loosely held atom.", "The carriers' medians are weighted by the heat that each mode carries, and that of the free path needn't be the product of the other two. These medians follow whichever modes still carry the heat, so more scattering can raise them.", "Branches are counted from the lowest at each wavevector.", "The phonons' mesh has 147 wavevectors, and a listed mode's share of the heat is that of all its equivalent wavevectors together. The modes nearest Γ also stand for the longer waves that the mesh misses, so their shares, and those of the lowest frequencies, depend on the mesh. The four-phonon rates are sampled at random, so the lifetime and share of a mode that is scattered mostly that way can be far off.", "Tunnelling between branches is in the conductivity, and is left out of the shares of the heat and of the medians. Tunnelling isn't calculated again for any figure in grains, with one isotope or without four-phonon scattering.", "The grains' walls are taken to scatter every phonon.", "Wavevectors q are in the reciprocal axes of the conventional cell.", "The remaining notes are on the crystal's structure and ground state.", "The gap in r²SCAN is typically 20 to 30% too narrow, by our tests."], "caution": "The crystal's structure or ground state is in some doubt; see the notes after the results.", "structure": {"origin_choice": 2, "cell": {"a": 6.956, "c": 10.788}, "sites": [["Sr", "4c", 0.25, 0.25, 0.0088], ["Sr", "8f", 0.0614, 0.9386, 0.25], ["Si", "4b", 0.75, 0.25, 0], ["O", "4c", 0.25, 0.25, 0.2798], ["O", "16g", 0.0911, 0.6521, 0.4079]], "relaxed_in": "r²SCAN", "starting_structure": "a measured one from the Crystallography Open Database"}, "values": {"conductivity_W_per_m_K": 1.8, "conductivity_by_axis_W_per_m_K": {"a": 1.9, "b": 1.9, "c": 1.6}, "isotopically_pure_conductivity_W_per_m_K": 1.8, "conductivity_in_100_nm_grains_W_per_m_K": 1.6, "lattice_thermal_diffusivity_mm2_per_s": 0.81, "isochoric_heat_capacity_MJ_per_m3_K": 2.24, "heat_carriers": {"median_free_path_nm": 6.9, "median_speed_km_per_s": 2.4, "median_lifetime_ps": 3.2, "percent_of_heat_capacity_that_carries_half_the_heat": 1.1}, "frequency_below_which_heat_is_carried_cm-1": {"50%": 56, "90%": 307}, "percent_of_heat_by_frequency_cm-1": {"0 to 50": 42, "50 to 100": 26, "100 to 150": 13, "150 to 200": 3, "200 to 250": 3, "250 to 300": 1, "300 to 350": 5, "350 to 400": 2, "over 400": 5}, "percent_of_heat_by_branch": {"1": 23, "2": 22, "3": 6, "4": 2, "5": 6, "6": 1, "7 to 108": 40}, "modes_that_carry_the_most_heat": [{"branch": 2, "at": "q = (1/7, 0, 0)", "equivalent_wavevectors": 4, "frequency_cm-1": 25, "speed_km_per_s": 3.5, "lifetime_ps": 23, "percent_of_heat": 6.7}, {"branch": 1, "at": "q = (1/7, 0, 0)", "equivalent_wavevectors": 4, "frequency_cm-1": 21, "speed_km_per_s": 3.0, "lifetime_ps": 29, "percent_of_heat": 6.5}, {"branch": 1, "at": "q = (1/7, 0, 1/3)", "equivalent_wavevectors": 8, "frequency_cm-1": 36, "speed_km_per_s": 2.7, "lifetime_ps": 8.8, "percent_of_heat": 3.9}, {"branch": 5, "at": "q = (0, 0, 1/3)", "equivalent_wavevectors": 2, "frequency_cm-1": 56, "speed_km_per_s": 4.8, "lifetime_ps": 8.0, "percent_of_heat": 3.8}, {"branch": 2, "at": "q = (1/7, 1/7, 0)", "equivalent_wavevectors": 4, "frequency_cm-1": 35, "speed_km_per_s": 3.5, "lifetime_ps": 13, "percent_of_heat": 3.6}, {"branch": 2, "at": "q = (1/7, 0, 1/3)", "equivalent_wavevectors": 8, "frequency_cm-1": 40, "speed_km_per_s": 2.7, "lifetime_ps": 6.7, "percent_of_heat": 3.0}, {"branch": 3, "at": "q = (1/7, 0, 0)", "equivalent_wavevectors": 4, "frequency_cm-1": 32, "speed_km_per_s": 4.1, "lifetime_ps": 7.4, "percent_of_heat": 2.9}, {"branch": 1, "at": "q = (1/7, 1/7, 0)", "equivalent_wavevectors": 4, "frequency_cm-1": 33, "speed_km_per_s": 3.2, "lifetime_ps": 11, "percent_of_heat": 2.5}], "heat_capacity_weighted_anharmonic_linewidth_percent_of_frequency": 3.3, "cubic_forces_at_classical_thermal_displacements_percent_of_harmonic": 15, "four_phonon_percent_of_heat_carrying_phonons_scattering": 17, "tunnelling_percent_of_conductivity": 28}, "ground_state": {"method": "r²SCAN", "program": "dft", "energy_above_hull_meV_per_atom": 6, "magnetic_order": "none"}, "notes_on_the_results": {"notes": ["The conductivity would be 16% higher without four-phonon scattering, and unchanged in the relaxation-time approximation.", "Our own correction for the longest sound waves, which phono3py's mesh samples poorly, gives 10% of the conductivity.", "A separate calculation of its harmonic spectrum, by frozen waves, found no imaginary mode at its own wavevectors.", "The remaining notes are on the crystal's structure and ground state.", "Learned potentials relaxed some other structures of this formula and put them higher, and DFT didn't calculate them, so one may still be lower."]}, "run_times": {"this_property": ["Drawing of randomly displaced supercells: 3 s on 4 vCPUs (AMD EPYC).", "r²SCAN single point, 44 runs: from 11 s (108 atoms, 2 k-points) to 3.1 min (180 atoms, 6 k-points) on 16 vCPUs, summing to 32 min.", "r²SCAN DFPT permittivity and Born charges with their ground state (36 atoms, 36 k-points): 4.0 min on 16 vCPUs (Intel Xeon).", "phono3py and FourPhonon, phonon Boltzmann transport with three-phonon scattering and randomly sampled four-phonon processes, after a fit of force constants to given forces (36 atoms, 147 three-phonon q-points): 4.0 min on 16 vCPUs (AMD EPYC).", "Together these used 11 vCPU-hours."]}}